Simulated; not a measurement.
{"formula": "CaIr2Zn5", "space_group": "Immm", "property": "Bader charges", "method": {"name": "r²SCAN, with Bader's analysis of the density", "program": "our DFT code", "known_error": "In our tests on over 100 crystals, our DFT code's and VASP's mean charges of an element differed by 0.01 e in the median, and by about 0.3 e at most, in perchlorates, where our DFT code's match a calculation with all the electrons."}, "notes": ["A Bader charge is not an oxidation state: in a salt it's usually smaller, and in an alloy it also counts how the atoms share the space.", "Our own script averages the atoms' charges, and gives any maximum of the density on a bond between two like atoms of a non-metal or metalloid to those atoms.", "Electrons between the atoms, as in an electride, count as an atom's unless the density has a maximum there.", "The values leave out spin–orbit coupling."], "structure": {"cell": {"a": 4.035, "b": 7.45, "c": 9.572}, "sites": [["Ca", "2a", 0, 0, 0], ["Ir", "4j", 0.5, 0, 0.2472], ["Zn", "2d", 0.5, 0, 0.5], ["Zn", "8l", 0, 0.1815, 0.3328]], "relaxed_in": "r²SCAN", "starting_structure": "a calculated one from the Alexandria database"}, "values": {"mean_charges_e": {"Ca": 1.44, "Ir": -1.38, "Zn": 0.26}, "mean_basin_volumes_Å3": {"Ca": 14.6, "Ir": 25.3, "Zn": 15.7}}, "ground_state": {"method": "r²SCAN", "program": "our DFT code", "energy_above_hull_meV_per_atom": 108, "magnetic_order": "none"}, "run_times": {"this_property": ["Our DFT code, r²SCAN single point with Bader charges (8 atoms, 640 k-points): 32 s on 4 vCPUs (AMD EPYC)."]}}